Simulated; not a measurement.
{"formula": "NbPd6Ag", "space_group": "P4/mmm", "property": "electric field gradients and quadrupole couplings", "method": {"name": "r²SCAN", "program": "our DFT code", "known_error": "In our tests on 74 crystals, 83 quadrupole couplings of various elements lay typically 10% from the measured ones, and within 25% four times in five, though small ones can be far off."}, "notes": ["The gradients are for atoms at rest. Vzz is the tensor's principal value of largest size. A coupling is the size of eQVzz/h, for the isotope's tabulated quadrupole moment Q (Stone, IAEA, INDC(NDS)-0833, 2021). A site's number counts its element's sites in the structure's order."], "caution": "Some of these results are doubtful; see the notes after them.", "values": {"sites": {"Nb": {"Vzz_1e21_V_per_m2": -1.36, "asymmetry": 0.0, "Vzz_axis": "along c", "isotope": "93Nb", "quadrupole_coupling_size_MHz": 10.5, "highest_NQR_line_MHz": 1.75}, "Pd1": {"Vzz_1e21_V_per_m2": -9.9, "asymmetry": 0.0, "isotope": "105Pd", "quadrupole_coupling_size_MHz": 158, "highest_NQR_line_MHz": 47.4}, "Pd2": {"Vzz_1e21_V_per_m2": null}, "Pd3": {"Vzz_1e21_V_per_m2": -5.71, "asymmetry": 0.29, "isotope": "105Pd", "quadrupole_coupling_size_MHz": 91.2, "highest_NQR_line_MHz": 26.9}, "Ag": {"Vzz_1e21_V_per_m2": 1.83, "asymmetry": 0.0}}}, "structure": {"cell": {"a": 3.95, "c": 7.887}, "sites": [["Nb", "1a", 0, 0, 0], ["Pd", "1c", 0.5, 0.5, 0], ["Pd", "1d", 0.5, 0.5, 0.5], ["Pd", "4i", 0, 0.5, 0.24], ["Ag", "1b", 0, 0, 0.5]], "relaxed_in": "r²SCAN", "starting_structure": "a calculated one from the Alexandria database"}, "ground_state": {"method": "r²SCAN", "program": "our DFT code", "energy_above_hull_meV_per_atom": 0, "magnetic_order": "none"}, "notes_on_the_results": {"notes": ["In 10²¹ V/m², Vzz comes out as +0.04 (asymmetry 0.00) at Pd2. That isn't given as a value, since it changes much with the k-points.", "By Löwdin's projections, Nb's d orbitals hold 3.97 electrons, and dxy + dx²−y² − (dxz + dyz)/2 − dz² is −0.05, with z along the axis of Vzz. These counts move charge from anions to cations, so they compare only between sites with like neighbours, and to about 0.03 electron. A positive imbalance makes Vzz more positive, but uneven p orbitals, which aren't counted, often outweigh it.", "The gradient at Pd1 and Pd3 is what is left of large parts that cancel. In our repeats of gradients over 0.3 × 10²¹ V/m² that passed our other checks, our DFT code's and VASP's sizes differed by over a quarter at 3 of 36 sites of Pd and 12 of 55 of Pt.", "At Pd1, Pd3 and Ag, a coarser mesh of k-points may change the gradient by up to a quarter, or by 0.04 × 10²¹ V/m² where it is small."]}, "run_times": {"this_property": ["Our DFT code, r²SCAN single point with electric field gradients (8 atoms, 3,150 k-points): 15 s on 16 vCPUs (AMD EPYC).", "Our DFT code, r²SCAN single point with electric field gradients (8 atoms, 1,536 k-points): 26 s on 4 vCPUs (AMD EPYC).", "Our DFT code, r²SCAN single point (8 atoms, 810 k-points): 21 s on 4 vCPUs (AMD EPYC).", "Together these used 7.1 vCPU-minutes."]}}